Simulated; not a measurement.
{"formula": "HgCl", "space_group": "I4/mmm", "property": "the electronic and static permittivities, Born charges and optical vibrations at Γ", "method": {"name": "the dielectric response, starting from the crystal as relaxed in revPBE+D3", "program": "our DFT code", "run_in": "revPBE+D3", "as_run": ["Our DFT code calculated the response to a field and the vibrations at Γ by perturbation theory in revPBE+D3, for the relaxed crystal. The k-mesh may be coarse for the vibrations. It wasn't refined further, since a small error in their forces would change the static permittivity by under 4%."], "by_quantity": ["birefringence: revPBE+D3, of the electrons alone, at long wavelengths; in size", "refractive index: revPBE+D3, of the electrons alone, at long wavelengths"], "in_general": "Perturbation theory gives the electronic permittivity and, except in most magnets, the Born charges. Where it can't take the ground state's functional, another stands in. Harmonic vibrations give the ions' part. Against measurements, r²SCAN's electronic permittivity was typically 5% off (HSE06's 2%), at worst 31% high or 66% low, and the top frequency 3%. Across 120 crystals, r²SCAN's static permittivity was typically 4% off below 20, and 21% above. Our DFT code gives the electrons' response and force constants. A repeat uses VASP. Our own scripts take slopes where runs give only forces or Berry phases, impose symmetry and sum rules, find the modes, and apply Gonze and Lee's formulas."}, "notes": ["Our DFT code calculated the response to a field and the vibrations at Γ by perturbation theory in revPBE+D3, for the relaxed crystal. The k-mesh may be coarse for the vibrations. It wasn't refined further, since a small error in their forces would change the static permittivity by under 4%."], "values": {"electronic_permittivity": 5.06, "static_permittivity": 12.4, "refractive_index": 2.25, "birefringence": 0.673, "lowest_optical_vibration_at_Γ_in_cm⁻¹": 41, "highest_vibration_at_Γ_without_the_longitudinal_shift_in_cm⁻¹": 260, "highest_vibration_at_Γ_with_the_longitudinal_shift_in_cm⁻¹": 267}, "structure": {"cell": {"a": 4.474, "c": 11.024}, "sites": [["Hg", "4e", 0, 0, 0.1171], ["Cl", "4e", 0, 0, 0.3407]], "relaxed_in": "revPBE+D3", "starting_structure": "a measured one from the Crystallography Open Database"}, "notes_on_the_results": {"notes": ["Electronic permittivity ε∞, with the ions held: 4.01 in the plane of a and b and 7.16 along c, with a mean of 5.06. Well below the gap and above the vibrations, the mean gives a refractive index of 2.250, and the birefringence is 0.673, with the higher index for a field along c.", "Born charges in e, as means over directions: Hg +1.70 (principal values +1.33, +1.33 and +2.44), Cl −1.70 (principal values −2.44, −1.33 and −1.33).", "Static permittivity, with the ions free and the cell held: 13.1 in the plane of a and b and 10.9 along c, with a mean of 12.4. Of the 7.32 that the ions add to the mean, 6.07 comes from the vibration at 76 cm⁻¹ (kinetic energy 85% Cl and 15% Hg) and 1.26 from that at 217 cm⁻¹ (85% Cl and 15% Hg). The polar vibrations' mean frequency, weighted by what each adds and taken over inverse squares, is 82 cm⁻¹.", "Optical vibrations at Γ, without the longitudinal shift, in cm⁻¹: 41 (×2), 76* (×2), 134 (×2), 154, 217*, 260. Those marked * are infrared-active. The lowest one's kinetic energy is 99% Hg, and the highest one's 70% Cl and 30% Hg. With the field that a long polar wave brings, the highest frequency in any direction is 267 cm⁻¹, and that vibration's kinetic energy is 85% Cl and 15% Hg."]}, "run_times": {"this_calculation": ["Our DFT code, revPBE+D3 DFPT Γ-point phonons, permittivity and Born charges with their ground state (4 atoms, 75 k-points, 144-point k-mesh for the field's response in a reduced basis): 1.7 min on 4 vCPUs (AMD EPYC)."]}}